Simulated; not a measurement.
{"film": "amorphous InGaZnO₄ (cooled at 3 K/ps)", "defect": "one H in an oxygen vacancy", "method": "Plane-wave PAW DFT in VASP 6.6.1, with the potentials In_d, Ga_d_GW, Zn, O and H, at 450 eV, in a periodic amorphous cell of about 72 metal atoms, made self-consistent at the one k-point (¼, ¼, ¼). Each run begins with a rough one in PBEsol, which in a charged cell gives a BRMIX warning, as it starts from neutral atoms. Every run is a single point at a structure that r²SCAN relaxed in our DFT code, in a cell that a learned potential had quenched. A defect's structure is a minimum from a search about one site. It needn't be the lowest there, nor its charge the stable one. The cell has one defect for about 100 O, and a uniform background cancels any charge. Its O are matched to the perfect film's by the least movement, which also names any vacant site, and a distance from the defect is from the nearest of that site and its H. r²SCAN and LAK are meta-GGAs, and HSE06 is a screened hybrid. A shift is a core electron's binding energy, as XPS sees it, less its element's mean in the perfect cell. An initial-state shift has no hole, and is that of the depth of r²SCAN's 1s level, for the metals too. A shift with the hole comes from the cost in total energy of taking an electron from one atom's O 1s, In 3d, Ga 2p or Zn 2p shell and out of the cell, while the valence electrons relax, without spin, and the atoms and the other core electrons are held. That cost less the 1s level's depth is set against its mean over eight O, or two atoms of that metal, drawn at random from the perfect cell, and the difference is added to the initial-state shift. A defect's cell is aligned with the perfect one on the levels of the half of the atoms that lie furthest from the defect. The atoms described are any hydroxyl's O, the nearest metal to any H on metal and, where electrons are trapped, the nearby metal or pair of metals whose spheres gain most s electrons in r²SCAN. Beside an H, those must also match the metals that hold the electrons in our DFT code. If that leaves no O or no metal, the most changed one is added, which is that within 4 Å whose 1s level the defect moves most, up or down. In, Ga and Zn count as bonded to O within 2.65, 2.35 and 2.5 Å, and to H within 2.45, 2.2 and 2.25, and H to O within 1.3.", "film's_making": "The film is modelled by 8 cubic, periodic and stoichiometric cells of 168 atoms, with no surface and no hydrogen of their own. A learned potential cooled each from a melt, at 3 K/ps from 1,900 to 700 K, at no pressure. r²SCAN relaxed the cells to zero pressure, though a cube keeps a shear stress of about 1 GPa, and aged them: it put a vacancy (neutral, and +2) or a proton at each O, or a hydride beside each metal atom, relaxed, undid that and relaxed again, and kept any form that was over 0.04 eV lower with no O–O or metal–metal bond. A wider search can still find lower ones. A sputtered or ALD film isn't made so, and its structure may differ.", "known_errors": "An initial-state shift can have the wrong sign beside a defect: in our first 450 or so defects, r²SCAN's hole added 0.4 to 1.0 eV at a hydroxyl, and took 0.3 to 1.0 eV from a metal with trapped electrons, 0.2 ± 0.1 from a hydride's metal and 0.1 ± 0.2 from an O beside a vacancy. Beside a charged defect that was alone, with no free carriers, the shifts would be roughly 0.2 eV higher for each positive charge and lower for each negative one, which can be 100% of them, and that isn't added. The few drawn atoms leave the zero of the shifts with a hole unsure by about 0.04 eV, or 8% of a shift of 0.5 eV. In five defects' cells, a cutoff of 600 eV or four k-points moved r²SCAN's shifts by at most 0.01 eV, or 2% of their mean size. Between gases, such shifts were within about 5% of those of PySCF with all electrons, though each metal had only two or three gases. No larger cell was tried, and no second code has repeated a film.", "lab_check": "Against hydroxyls' measured O 1s shifts in eight crystalline hydroxides and oxyhydroxides, r²SCAN's were 14% (0.16 eV) off on average, mostly too small, which passes our bar of 25%. LAK's and HSE06's were 12% off. In amorphous InGaZnO₄, ZnGa₂O₄ and ZnAl₂O₄, seven separations of O 1s from a metal's line, less the same in that metal's own oxide, were 92% (0.23 eV) off in r²SCAN, which misses that bar, though the sources themselves scatter by 0.1 to 0.3 eV. The shifts of metal–metal bonds in GaSe and InSe had the right sign and were 33% too small, but are too few for a test. No shift at a vacancy or a hydride was checked.", "series": "XPS shifts: single H atoms in oxygen vacancies in amorphous InGaZnO₄ (cooled at 3 K/ps)", "cell": {"name": "cell 5, site 112", "atoms_with_no_defect": "In24 Ga24 Zn24 O96", "side_Å": 12.88, "film's_density_g/cm³": 5.88}, "charge": "−1", "hydrogen_is": "H on metal", "metals_about_the_vacant_site_in_the_perfect_film": "In2GaZn", "atoms_within_4_Å_of_the_defect_or_described_below,_by_their_numbers_in_this_cell,_xyz_in_Å": "the vacant site: -1.85 0.46 -0.87; H 167: 0.00 0.00 0.00; In 1: -1.46 1.40 0.01; Zn 62: -0.21 -1.57 -0.32; In 2: -3.82 -0.16 -0.35; Ga 41: -1.30 1.17 -3.03; O 112: -0.60 2.45 -1.79; O 130: -0.06 2.20 1.36; O 104: 0.07 -0.25 -2.64; O 94: -1.20 -2.30 1.20; O 141: 1.50 -2.47 0.27; Zn 53: 0.85 -1.86 2.09; O 80: -2.89 2.84 0.52; Ga 31: -0.47 1.08 2.73; O 117: -2.98 2.22 -3.00; O 85: -2.22 0.54 2.18; O 165: -2.27 -0.41 -3.81; O 97: -1.21 -2.63 -1.73; O 99: 0.03 -0.63 3.24; O 127: 2.57 2.05 -0.41; Ga 38: -0.95 -1.65 -3.32; Zn 68: 1.98 -0.22 -2.76; Zn 48: 1.82 2.60 1.36; O 95: -5.33 0.46 -1.61; Ga 34: -4.79 1.80 -2.70; Zn 65: -3.63 1.99 2.12; O 145: 2.94 -1.15 2.17; O 90: -4.48 -2.30 -1.25; O 98: -5.15 1.32 1.02; In 3: -2.25 4.08 -2.27; In 15: 1.40 3.28 -1.67; In 6: -2.72 -1.56 2.46; O 108: 1.92 1.58 3.12", "about_this_form": ["Its H is bonded as at charge +1, and metals nearby trap the two further electrons. Except in Ga-rich films with no In, such forms nearly always lie over their site's form at +1 in HSE06, even with the Fermi level at the conduction edge."], "atoms": [{"line": "O 1s of atom 130", "is": "the most changed O within 4 Å", "neighbours_(and_how_many_O_each_metal_has)": "Ga at 1.82 Å (4 O), Zn at 1.92 Å (4 O), In at 2.10 Å (4 O)", "from_the_defect_Å": 2.59, "in_the_perfect_film": "Ga at 1.83 Å (4 O), Zn at 1.97 Å (4 O), In at 2.02 Å (5 O)", "moved_from_there_Å": 0.24, "initial-state_shift_in_r²SCAN_eV": -0.3, "of_which_the_change_from_the_perfect_film_eV": -0.61, "shift_with_the_hole_eV": {"r²SCAN": -0.33, "LAK": -0.33, "HSE06": -0.36}}, {"line": "Zn 2p of atom 62", "is": "the nearest metal to an H on metal", "neighbours": "O at 1.96, 2.02 and 2.03 Å; H at 1.61 Å; nearest metal Zn at 2.65 Å", "from_the_defect_Å": 1.61, "in_the_perfect_film": "O at 1.96, 2.02, 2.03, 2.10 and 2.30 Å; nearest metal Zn at 2.76 Å", "moved_from_there_Å": 0.71, "initial-state_shift_in_r²SCAN_eV": 0.63, "of_which_the_change_from_the_perfect_film_eV": 0.53, "shift_with_the_hole_eV": {"r²SCAN": 0.25, "LAK": 0.23, "HSE06": 0.24}}, {"line": "In 3d of atom 2", "is": "a metal with a share of the trapped electrons", "neighbours": "O at 2.06, 2.21, 2.41 and 2.42 Å; nearest metal In at 2.85 Å", "from_the_defect_Å": 2.13, "in_the_perfect_film": "O at 2.09, 2.14, 2.19, 2.19, 2.29 and 2.32 Å; nearest metal Zn at 2.93 Å", "moved_from_there_Å": 0.72, "s_electrons_gained_in_r²SCAN": 0.22, "initial-state_shift_in_r²SCAN_eV": 0.31, "of_which_the_change_from_the_perfect_film_eV": 0.36, "shift_with_the_hole_eV": {"r²SCAN": -0.3, "LAK": -0.28, "HSE06": -0.32}}], "other_atoms_within_4_Å": {"columns": "the atom (and its neighbours), its distance from the defect in Å, its initial-state shift in r²SCAN, and the change in that from the perfect film, in eV", "rows": ["In 1 (4 O and 1 H, was 5 O) 1.35 0.18 0.18", "Ga 41 (5 O, was 6 O) 2.33 0.51 0.41", "O 112 (In3Ga) 2.52 0.71 0.30", "O 104 (Ga2Zn, was Ga2Zn2) 2.65 0.24 0.21", "O 94 (In2Zn2) 2.86 -0.47 0.01", "O 141 (InGaZn2, was InZn3) 2.91 -0.16 0.04", "Zn 53 (5 O) 2.92 0.07 0.17", "O 80 (In2Zn, was In2GaZn) 2.95 -0.90 -0.39", "Ga 31 (4 O) 2.98 -0.11 -0.20", "O 117 (InGa2) 2.98 0.36 0.16", "O 85 (In2GaZn) 3.07 -0.15 -0.12", "O 165 (Ga3) 3.09 0.47 0.35", "O 97 (Ga2Zn2) 3.27 1.10 0.49", "O 99 (InGaZn) 3.30 -0.10 -0.15", "O 127 (InGaZn) 3.31 0.09 0.13", "Ga 38 (4 O) 3.35 0.24 0.24", "Zn 68 (4 O) 3.40 0.55 0.29", "Zn 48 (4 O) 3.45 0.14 -0.01", "O 95 (InGaZn) 3.56 -0.32 -0.08", "Ga 34 (4 O) 3.71 0.11 0.20", "Zn 65 (4 O, was 5 O) 3.81 -0.23 -0.09", "O 145 (InGaZn2) 3.83 0.38 0.09", "O 90 (InGa2Zn, was Ga2Zn) 3.83 0.71 0.56", "O 98 (In2GaZn) 3.90 -0.06 0.51", "In 3 (5 O) 3.90 0.12 -0.04", "In 15 (5 O) 3.94 0.34 0.27", "In 6 (5 O) 3.98 -0.12 0.12", "O 108 (InGaZn) 3.99 0.07 0.07"]}, "initial-state_shifts_in_r²SCAN_of_the_cell's_95_O": {"mean_change_from_the_perfect_film_of_the_17_within_4_Å_eV": 0.09, "greatest_eV": {"here": 1.1, "at_the_same_sites_in_the_perfect_film": 0.79}, "number_over_+0.8_eV": {"here": 1, "at_the_same_sites_in_the_perfect_film": 0}}, "rough_addition_to_the_shifts_beside_the_defect_if_it_were_alone,_with_no_background_or_free_carriers,_as_a_point_charge_in_the_film's_calculated_static_permittivity_eV": -0.2, "mean_seconds_for_one_hole_on_16_vCPUs,_with_the_last_two_starting_from_r²SCAN's_orbitals": {"the start in PBEsol": 258, "r²SCAN": 472, "LAK": 586, "HSE06": 3025}, "run_times": ["r²SCAN ground state, with core levels and field gradients, in VASP, 2 runs (168 atoms): 783 to 863 s each on 16 vCPUs (AMD EPYC).", "single points with a core hole in r²SCAN, then LAK, then HSE06, in VASP, 3 runs (168 atoms): 3,715 to 5,024 s each on 16 vCPUs (AMD EPYC, Intel Xeon).", "LAK ground state, with core levels and field gradients, in VASP (168 atoms): 657 s on 16 vCPUs (Intel Xeon).", "HSE06 ground state, with core levels and field gradients, in VASP (168 atoms): 3,821 s on 16 vCPUs (AMD EPYC)."]}